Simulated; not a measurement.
{"formula": "In2TeS2", "space_group": "I4_1md", "property": "dielectric response", "method": {"name": "r²SCAN perturbation theory for the field, and r²SCAN+rVV10 finite displacements for the vibrations, at 0 K", "program": "dft", "known_error": "In our tests against measurements, in r²SCAN, electronic permittivities of main-group and closed-shell compounds were typically 4% too high (65 crystals), and static ones under 20 were 4% off (85, mostly measured at room temperature)."}, "notes": ["The indices and the reflectance, at normal incidence, hold well below the gap and above the vibrations, and the polarisability is by Clausius and Mossotti's relation. A single permittivity is a mean over directions, and the single index and the reflectance follow from the mean electronic permittivity. The principal indices are listed lowest first, and the birefringence is their spread.", "Tensors have x along a and y in the plane of a and b, and a Born tensor is that of the atom at its site's listed position, with a row for each direction of the field.", "The listed frequencies are harmonic, at Γ and transverse, with each degenerate set given once. Stability away from Γ wasn't calculated.", "The static permittivity is for a cell that keeps its shape, so it leaves out any part from a piezoelectric strain.", "The values leave out spin–orbit coupling.", "The remaining notes are on the crystal's structure and ground state.", "The gap in r²SCAN+rVV10 is typically 20 to 30% too narrow, by our tests."], "structure": {"cell": {"a": 7.529, "c": 10.933}, "sites": [["In", "8b", 0, 0.2285, 0], ["Te", "4a", 0, 0, 0.5844], ["S", "8b", 0, 0.2554, 0.2255]], "relaxed_in": "r²SCAN+rVV10", "starting_structure": "a calculated one, made by putting other elements into a structure from the Materials Project or the Crystallography Open Database and relaxing it with the learned potential PET-OMat"}, "values": {"static_permittivity": 8.31, "electronic_permittivity": 5.53, "ionic_permittivity": 2.78, "refractive_index": 2.35, "principal_refractive_indices": [2.309, 2.373, 2.373], "birefringence": 0.063, "reflectance_below_the_gap": 0.163, "electronic_polarisability_Å3_per_formula_unit": 22.3, "static_permittivity_tensor": [[8.93, 0, 0], [0, 8.93, 0], [0, 0, 7.08]], "electronic_permittivity_tensor": [[5.63, 0, 0], [0, 5.63, 0], [0, 0, 5.33]], "born_charges_e": [{"site": "In", "mean": 2.54, "tensor": [[1.8, 0, 0], [0, 3.51, 0.18], [0, 0.74, 2.3]]}, {"site": "Te", "mean": -1.2, "tensor": [[-2.05, 0, 0], [0, -0.69, 0], [0, 0, -0.85]]}, {"site": "S", "mean": -1.94, "tensor": [[-2.31, 0, 0], [0, -1.62, -0.5], [0, -0.55, -1.88]]}], "infrared_active_frequencies_cm-1": [41, 43, 84, 99, 171, 177, 242, 277, 291, 303, 305], "permittivity_that_each_adds": [0.12, 0.42, 0.1, 0.17, 0.28, 0.01, 1.16, 0.12, 0.4, 0.02, 0.0], "other_optical_frequencies_cm-1": [30, 64, 77, 150, 182, 230, 256, 290, 349], "highest_polar_longitudinal_frequency_cm-1": 324}, "ground_state": {"method": "r²SCAN+rVV10", "program": "dft", "energy_above_hull_meV_per_atom": 34, "magnetic_order": "none"}, "notes_on_the_results": {"notes": ["Of the 2.78 that the ions add to the mean permittivity, 1.16 comes from the vibration at 242 cm⁻¹ (kinetic energy 82% S and 18% In), 0.42 from that at 43 cm⁻¹ (57% In and 34% Te) and 0.40 from that at 291 cm⁻¹ (81% S and 19% In). The lowest vibration that adds 0.1 or more is at 41 cm⁻¹ (76% Te and 21% In), and adds 0.12. The polar vibrations' mean frequency, weighted by what each adds and taken over inverse squares, is 87 cm⁻¹.", "The lowest optical vibration's kinetic energy is 83% In and 17% S, and the highest one's 91% S."]}, "run_times": {"this_property": ["r²SCAN+rVV10 finite-difference Γ-point phonons with their ground state (10 atoms, 75 k-points): 2.0 min on 16 vCPUs (AMD EPYC).", "r²SCAN DFPT permittivity and Born charges with their ground state (10 atoms, 75 k-points, 144-point k-mesh for the field's response in a reduced basis): 2.1 min on 16 vCPUs (AMD EPYC).", "Together these used 66 vCPU-minutes."]}}